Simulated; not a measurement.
{"formula": "LaMg2Zn2In2", "space_group": "R-3m", "property": "electric field gradients and quadrupole couplings", "method": {"name": "r²SCAN", "program": "dft", "known_error": "In our tests on 74 crystals, 83 quadrupole couplings of various elements lay typically 10% from the measured ones, and within 25% four times in five, though small ones can be far off."}, "notes": ["The gradients are for atoms at rest. Vzz is the tensor's principal value of largest size. A coupling is the size of eQVzz/h, for the isotope's tabulated quadrupole moment Q (Stone, IAEA, INDC(NDS)-0833, 2021).", "Spin–orbit coupling is left out, which can move the gradients at and beside In. In our tests it moved some heavy elements' by next to nothing, and Bi's in Bi₂Se₃ by over half."], "caution": "Some of these results are doubtful; see the notes after them.", "values": {"sites": {"La": {"Vzz_1e21_V_per_m2": 1.27, "asymmetry": 0.0, "isotope": "139La", "quadrupole_coupling_size_MHz": 6.35, "highest_NQR_line_MHz": 1.36}, "Mg": {"Vzz_1e21_V_per_m2": -0.68, "asymmetry": 0.0, "isotope": "25Mg", "quadrupole_coupling_size_MHz": 3.27, "highest_NQR_line_MHz": 0.981}, "Zn": {"Vzz_1e21_V_per_m2": 6.77, "asymmetry": 0.0, "isotope": "67Zn", "quadrupole_coupling_size_MHz": 20.0, "highest_NQR_line_MHz": 5.99}, "In": {"Vzz_1e21_V_per_m2": 1.59, "asymmetry": 0.0, "Vzz_axis": "along c", "isotope": "115In", "quadrupole_coupling_size_MHz": 29.7, "highest_NQR_line_MHz": 4.95}}}, "structure": {"cell": {"a": 4.64, "c": 26.354}, "sites": [["La", "3a", 0, 0, 0], ["Mg", "6c", 0, 0, 0.135], ["Zn", "6c", 0, 0, 0.4053], ["In", "6c", 0, 0, 0.2505]], "relaxed_in": "r²SCAN", "starting_structure": "a calculated one from the Alexandria database"}, "ground_state": {"method": "r²SCAN", "program": "dft", "energy_above_hull_meV_per_atom": 36, "magnetic_order": "none"}, "notes_on_the_results": {"notes": ["At In, a coarser mesh of k-points changes the gradient by 11%.", "By Löwdin's projections, In's p orbital along the axis of Vzz holds 1.22 electrons, and the two across it 1.17 each on average. These counts move charge from anions to cations, so they compare only between sites with like neighbours, and to about 0.03 electron. In our tests an imbalance of under 0.2 electron followed the gradient poorly.", "At La, Mg and Zn, a coarser mesh of k-points may change the gradient by up to a quarter, or by 0.04 × 10²¹ V/m² where it is small."]}, "run_times": {"this_property": ["r²SCAN single point with electric field gradients (7 atoms, 2,916 k-points): 13 s on 16 vCPUs (AMD EPYC).", "r²SCAN single point with electric field gradients (7 atoms, 1,323 k-points): 17 s on 4 vCPUs (AMD EPYC).", "r²SCAN single point (7 atoms, 578 k-points): 32 s on 4 vCPUs (AMD EPYC).", "Together these used 6.7 vCPU-minutes."]}}